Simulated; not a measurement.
{"material": "amorphous Ta₂Zr₂O₉ on 4H-SiC", "family": "amorphous insulators on GaN and silicon carbide", "design": {"channel": "4H-SiC", "host": "Zr", "guest": "Ta", "share": 0.5, "nitrogen": 0}, "what": "one periodic stack of amorphous Ta₂Zr₂O₉ and 4H-SiC(0001), with two interfaces", "formula": "Ta14Zr14C120H24O75Si120", "method": "Quenched from the melt with the learned potential PET-MAD, and partly relaxed in r²SCAN with the channel's inner planes held. The barriers use this stack's line-up, HSE06 edges for the channel, and dielectric-dependent PBE0 edges for the vibrating glass. The channel is two mirrored halves, whose backs are capped with hydrogen and face each other across a gap.", "check_against_measurements": {"summary": "Barriers for holes were compared with 18 photoemission values from three groups, mostly of simple oxides on GaN. A change of insulator within one group's values was 0.63 eV off, against 1.03 eV for predicting no change, but among the metal oxides alone it was hardly better than predicting no change. Barriers for electrons failed the same check (1.6 eV off, no better than no change), and oxynitrides, the interface's own dipole and the other properties are unchecked.", "properties": {"barrier for holes": {"bar": "missed, with an error in a change of 0.63 eV, where 0.5 was allowed and predicting no change gives 1.03", "least_change_taken_as_resolved": "0.65 eV"}}, "failed": {"barrier for electrons": "an error in a change of 1.63 eV, against a bar of 0.50 and 1.60 for predicting no change"}}, "known_limit": "Against 12 measured cases on GaN and SiC, ten of this method's conduction edges were within about 0.8 eV, as often high as low. MgO's was about 3 eV too low, and that of an oxide of Al and Ti 1.5 eV too high. So a change in the barrier for electrons between insulators was no better than predicting none.", "caveats": ["By our own rule, a cell is partly crystallised if its cations' strongest Bragg peak is over half a perfect crystal's. Glassy ones have 0.15 to 0.4 of it, and some lie between.", "The hybrid's gaps of these glasses can miss those of real films by about 2 eV either way. Silica's is 9.9 eV against a measured 8.9 (Afanas'ev and Stesmans, 2000), and MgO's barriers on GaN are 2.3 eV for holes and 0.1 for electrons, against a measured 1.2 and 2.8 (Supardan and colleagues, 2019)."], "quench_ps": 13.8, "partly_crystallised": false, "strongest_bragg_peak_of_the_cations": 0.275, "barriers_ev": {"electrons": 0.811, "holes": 1.605}, "r2scan_gap_at_one_k_point_ev": 2.861, "largest_force_left_ev_angstrom": 0.258, "structure_from_learned_potential": {"lattice_angstrom": [[9.228, 5.328, 0.0], [-9.228, 5.328, 0.0], [0.0, 0.0, 44.27]], "sites_fractional": [["Si", 0.0015, 0.5029, 0.6195], ["Si", 0.166, 0.8283, 0.6203], ["Si", 0.0075, 0.0049, 0.6175], ["Si", 0.1721, 0.337, 0.6202], ["Si", 0.3338, 0.667, 0.617], ["Si", 0.3317, 0.168, 0.6211], ["Si", 0.5027, 0.5103, 0.6178], ["Si", 0.6778, 0.8403, 0.6207], ["Si", 0.4985, 0.998, 0.6195], ["Si", 0.6657, 0.3365, 0.6196], ["Si", 0.8336, 0.6697, 0.6187], ["Si", 0.8351, 0.1719, 0.6182], ["C", 0.1661, 0.6664, 0.604], ["C", 0.3318, 0.9998, 0.6065], ["C", 0.1706, 0.1717, 0.6046], ["C", 0.3336, 0.5006, 0.6038], ["C", 0.506, 0.8353, 0.6057], ["C", 0.4998, 0.3367, 0.6063], ["C", 0.6711, 0.6732, 0.6041], ["C", 0.8387, 0.0062, 0.605], ["C", 0.6651, 0.1686, 0.6055], ["C", 0.8336, 0.5015, 0.6053], ["C", 0.0023, 0.8341, 0.6051], ["C", 0.0041, 0.3374, 0.6058], ["Si", 0.166, 0.6665, 0.5619], ["Si", 0.3325, 0.9997, 0.563], ["Si", 0.1676, 0.1679, 0.5622], ["Si", 0.3329, 0.4994, 0.5617], ["Si", 0.5017, 0.8338, 0.5626], ["Si", 0.4997, 0.3335, 0.5628], ["Si", 0.6675, 0.6682, 0.5619], ["Si", 0.8339, 0.0009, 0.5622], ["Si", 0.666, 0.167, 0.5624], ["Si", 0.8333, 0.5002, 0.5624], ["Si", 0.0006, 0.8332, 0.5623], ["Si", 0.0012, 0.3343, 0.5625], ["C", 0.1667, 0.5, 0.5481], ["C", 0.3333, 0.8333, 0.5481], ["C", 0.1667, 1.0, 0.5481], ["C", 0.3333, 0.3333, 0.5481], ["C", 0.5, 0.6667, 0.5481], ["C", 0.5, 0.1667, 0.5481], ["C", 0.6667, 0.5, 0.5481], ["C", 0.8333, 0.8333, 0.5481], ["C", 0.6667, 1.0, 0.5481], ["C", 0.8333, 0.3333, 0.5481], ["C", 0.0, 0.6667, 0.5481], ["C", 0.0, 0.1667, 0.5481], ["Si", 0.1667, 0.5, 0.5053], ["Si", 0.3333, 0.8333, 0.5053], ["Si", 0.1667, 1.0, 0.5053], ["Si", 0.3333, 0.3333, 0.5053], ["Si", 0.5, 0.6667, 0.5053], ["Si", 0.5, 0.1667, 0.5053], ["Si", 0.6667, 0.5, 0.5053], ["Si", 0.8333, 0.8333, 0.5053], ["Si", 0.6667, 1.0, 0.5053], ["Si", 0.8333, 0.3333, 0.5053], ["Si", 0.0, 0.6667, 0.5053], ["Si", 0.0, 0.1667, 0.5053], ["C", 0.1667, 0.6667, 0.491], ["C", 0.3333, 0.0, 0.491], ["C", 0.1667, 0.1667, 0.491], ["C", 0.3333, 0.5, 0.491], ["C", 0.5, 0.8333, 0.491], ["C", 0.5, 0.3333, 0.491], ["C", 0.6667, 0.6667, 0.491], ["C", 0.8333, 0.0, 0.491], ["C", 0.6667, 0.1667, 0.491], ["C", 0.8333, 0.5, 0.491], ["C", 0.0, 0.8333, 0.491], ["C", 0.0, 0.3333, 0.491], ["Si", 0.1667, 0.6667, 0.4484], ["Si", 0.3333, 0.0, 0.4484], ["Si", 0.1667, 0.1667, 0.4484], ["Si", 0.3333, 0.5, 0.4484], ["Si", 0.5, 0.8333, 0.4484], ["Si", 0.5, 0.3333, 0.4484], ["Si", 0.6667, 0.6667, 0.4484], ["Si", 0.8333, 0.0, 0.4484], ["Si", 0.6667, 0.1667, 0.4484], ["Si", 0.8333, 0.5, 0.4484], ["Si", 0.0, 0.8333, 0.4484], ["Si", 0.0, 0.3333, 0.4484], ["C", 1.0, 0.5, 0.4343], ["C", 0.1667, 0.8333, 0.4343], ["C", 0.0, 0.0, 0.4343], ["C", 0.1667, 0.3333, 0.4343], ["C", 0.3333, 0.6667, 0.4343], ["C", 0.3333, 0.1667, 0.4343], ["C", 0.5, 0.5, 0.4343], ["C", 0.6667, 0.8333, 0.4343], ["C", 0.5, 1.0, 0.4343], ["C", 0.6667, 0.3333, 0.4343], ["C", 0.8333, 0.6667, 0.4343], ["C", 0.8333, 0.1667, 0.4343], ["Si", 1.0, 0.5, 0.3915], ["Si", 0.1667, 0.8333, 0.3915], ["Si", 0.0, 0.0, 0.3915], ["Si", 0.1667, 0.3333, 0.3915], ["Si", 0.3333, 0.6667, 0.3915], ["Si", 0.3333, 0.1667, 0.3915], ["Si", 0.5, 0.5, 0.3915], ["Si", 0.6667, 0.8333, 0.3915], ["Si", 0.5, 1.0, 0.3915], ["Si", 0.6667, 0.3333, 0.3915], ["Si", 0.8333, 0.6667, 0.3915], ["Si", 0.8333, 0.1667, 0.3915], ["C", 0.1667, 0.6667, 0.3773], ["C", 0.3333, 0.0, 0.3773], ["C", 0.1667, 0.1667, 0.3773], ["C", 0.3333, 0.5, 0.3773], ["C", 0.5, 0.8333, 0.3773], ["C", 0.5, 0.3333, 0.3773], ["C", 0.6667, 0.6667, 0.3773], ["C", 0.8333, 0.0, 0.3773], ["C", 0.6667, 0.1667, 0.3773], ["C", 0.8333, 0.5, 0.3773], ["C", 0.0, 0.8333, 0.3773], ["C", 0.0, 0.3333, 0.3773], ["H", 0.1667, 0.6667, 0.3531], ["H", 0.3333, 0.0, 0.3531], ["H", 0.1667, 0.1667, 0.3531], ["H", 0.3333, 0.5, 0.3531], ["H", 0.5, 0.8333, 0.3531], ["H", 0.5, 0.3333, 0.3531], ["H", 0.6667, 0.6667, 0.3531], ["H", 0.8333, 0.0, 0.3531], ["H", 0.6667, 0.1667, 0.3531], ["H", 0.8333, 0.5, 0.3531], ["H", 0.0, 0.8333, 0.3531], ["H", 0.0, 0.3333, 0.3531], ["Si", 0.9983, 0.5022, 1.0], ["Si", 0.1657, 0.8377, 0.0003], ["Si", 0.9993, 0.0037, 0.9986], ["Si", 0.1666, 0.3349, 0.0017], ["Si", 0.3294, 0.6655, 0.9994], ["Si", 0.3353, 0.1758, 0.9993], ["Si", 0.5022, 0.5063, 0.0007], ["Si", 0.6656, 0.8355, 0.0003], ["Si", 0.4999, 0.0033, 0.0003], ["Si", 0.6613, 0.3346, 0.9976], ["Si", 0.8324, 0.6733, 0.9997], ["Si", 0.833, 0.1669, 0.0006], ["C", 0.1654, 0.6697, 0.0139], ["C", 0.3333, 0.0052, 0.0133], ["C", 0.1653, 0.1676, 0.0139], ["C", 0.3337, 0.5026, 0.0146], ["C", 0.497, 0.8339, 0.0134], ["C", 0.5005, 0.3385, 0.0145], ["C", 0.667, 0.6707, 0.0149], ["C", 0.8331, 0.0007, 0.0143], ["C", 0.6667, 0.1704, 0.0136], ["C", 0.8308, 0.5025, 0.0123], ["C", 0.9997, 0.8377, 0.0141], ["C", 0.9991, 0.3358, 0.0146], ["Si", 0.1665, 0.6672, 0.0567], ["Si", 0.3333, 0.0012, 0.0565], ["Si", 0.1663, 0.1664, 0.0567], ["Si", 0.3336, 0.5005, 0.0571], ["Si", 0.4993, 0.8332, 0.0566], ["Si", 0.5003, 0.3342, 0.0568], ["Si", 0.6669, 0.6673, 0.0571], ["Si", 0.8335, 0.9998, 0.0568], ["Si", 0.6666, 0.1677, 0.0565], ["Si", 0.8325, 0.5002, 0.056], ["Si", 0.9998, 0.8342, 0.0567], ["Si", 0.9996, 0.3337, 0.057], ["C", 0.1667, 0.5, 0.071], ["C", 0.3333, 0.8333, 0.071], ["C", 0.1667, 1.0, 0.071], ["C", 0.3333, 0.3333, 0.071], ["C", 0.5, 0.6667, 0.071], ["C", 0.5, 0.1667, 0.071], ["C", 0.6667, 0.5, 0.071], ["C", 0.8333, 0.8333, 0.071], ["C", 0.6667, 1.0, 0.071], ["C", 0.8333, 0.3333, 0.071], ["C", 0.0, 0.6667, 0.071], ["C", 0.0, 0.1667, 0.071], ["Si", 0.1667, 0.5, 0.1137], ["Si", 0.3333, 0.8333, 0.1137], ["Si", 0.1667, 1.0, 0.1137], ["Si", 0.3333, 0.3333, 0.1137], ["Si", 0.5, 0.6667, 0.1137], ["Si", 0.5, 0.1667, 0.1137], ["Si", 0.6667, 0.5, 0.1137], ["Si", 0.8333, 0.8333, 0.1137], ["Si", 0.6667, 1.0, 0.1137], ["Si", 0.8333, 0.3333, 0.1137], ["Si", 0.0, 0.6667, 0.1137], ["Si", 0.0, 0.1667, 0.1137], ["C", 0.1667, 0.6667, 0.128], ["C", 0.3333, 0.0, 0.128], ["C", 0.1667, 0.1667, 0.128], ["C", 0.3333, 0.5, 0.128], ["C", 0.5, 0.8333, 0.128], ["C", 0.5, 0.3333, 0.128], ["C", 0.6667, 0.6667, 0.128], ["C", 0.8333, 0.0, 0.128], ["C", 0.6667, 0.1667, 0.128], ["C", 0.8333, 0.5, 0.128], ["C", 0.0, 0.8333, 0.128], ["C", 0.0, 0.3333, 0.128], ["Si", 0.1667, 0.6667, 0.1706], ["Si", 0.3333, 0.0, 0.1706], ["Si", 0.1667, 0.1667, 0.1706], ["Si", 0.3333, 0.5, 0.1706], ["Si", 0.5, 0.8333, 0.1706], ["Si", 0.5, 0.3333, 0.1706], ["Si", 0.6667, 0.6667, 0.1706], ["Si", 0.8333, 0.0, 0.1706], ["Si", 0.6667, 0.1667, 0.1706], ["Si", 0.8333, 0.5, 0.1706], ["Si", 0.0, 0.8333, 0.1706], ["Si", 0.0, 0.3333, 0.1706], ["C", 1.0, 0.5, 0.1847], ["C", 0.1667, 0.8333, 0.1847], ["C", 0.0, 0.0, 0.1847], ["C", 0.1667, 0.3333, 0.1847], ["C", 0.3333, 0.6667, 0.1847], ["C", 0.3333, 0.1667, 0.1847], ["C", 0.5, 0.5, 0.1847], ["C", 0.6667, 0.8333, 0.1847], ["C", 0.5, 1.0, 0.1847], ["C", 0.6667, 0.3333, 0.1847], ["C", 0.8333, 0.6667, 0.1847], ["C", 0.8333, 0.1667, 0.1847], ["Si", 1.0, 0.5, 0.2275], ["Si", 0.1667, 0.8333, 0.2275], ["Si", 0.0, 0.0, 0.2275], ["Si", 0.1667, 0.3333, 0.2275], ["Si", 0.3333, 0.6667, 0.2275], ["Si", 0.3333, 0.1667, 0.2275], ["Si", 0.5, 0.5, 0.2275], ["Si", 0.6667, 0.8333, 0.2275], ["Si", 0.5, 1.0, 0.2275], ["Si", 0.6667, 0.3333, 0.2275], ["Si", 0.8333, 0.6667, 0.2275], ["Si", 0.8333, 0.1667, 0.2275], ["C", 0.1667, 0.6667, 0.2417], ["C", 0.3333, 0.0, 0.2417], ["C", 0.1667, 0.1667, 0.2417], ["C", 0.3333, 0.5, 0.2417], ["C", 0.5, 0.8333, 0.2417], ["C", 0.5, 0.3333, 0.2417], ["C", 0.6667, 0.6667, 0.2417], ["C", 0.8333, 0.0, 0.2417], ["C", 0.6667, 0.1667, 0.2417], ["C", 0.8333, 0.5, 0.2417], ["C", 0.0, 0.8333, 0.2417], ["C", 0.0, 0.3333, 0.2417], ["H", 0.1667, 0.6667, 0.2659], ["H", 0.3333, 0.0, 0.2659], ["H", 0.1667, 0.1667, 0.2659], ["H", 0.3333, 0.5, 0.2659], ["H", 0.5, 0.8333, 0.2659], ["H", 0.5, 0.3333, 0.2659], ["H", 0.6667, 0.6667, 0.2659], ["H", 0.8333, 0.0, 0.2659], ["H", 0.6667, 0.1667, 0.2659], ["H", 0.8333, 0.5, 0.2659], ["H", 0.0, 0.8333, 0.2659], ["H", 0.0, 0.3333, 0.2659], ["O", 0.6592, 0.1371, 0.7064], ["O", 0.6396, 0.525, 0.9153], ["Zr", 0.6806, 0.2622, 0.7904], ["O", 0.1462, 0.5079, 0.7687], ["Ta", 0.6529, 0.6967, 0.9312], ["O", 0.3476, 0.2052, 0.963], ["O", 0.9701, 0.0415, 0.7071], ["O", 0.3449, 0.3692, 0.912], ["O", 0.5122, 0.5429, 0.654], ["O", 0.6371, 0.3273, 0.9612], ["O", 0.8405, 0.0322, 0.8783], ["O", 0.7662, 0.4936, 0.7807], ["O", 0.8714, 0.7742, 0.7786], ["O", 0.186, 0.341, 0.6579], ["O", 0.3477, 0.8984, 0.7267], ["Zr", 0.5009, 0.9234, 0.6972], ["Ta", 0.0493, 0.6572, 0.6897], ["O", 0.1673, 0.3401, 0.9645], ["O", 0.0952, 0.146, 0.8942], ["Zr", 0.8367, 0.6252, 0.745], ["O", 0.7409, 0.7088, 0.7099], ["Zr", 0.566, 0.8687, 0.7994], ["Zr", 0.1891, 0.1837, 0.6902], ["O", 0.8776, 0.747, 0.8604], ["O", 0.0265, 0.0153, 0.834], ["O", 0.4862, 0.2439, 0.7718], ["O", 0.3566, 0.5456, 0.8528], ["O", 0.3222, 0.6548, 0.6529], ["O", 0.204, 0.3567, 0.7223], ["Ta", 0.2143, 0.3476, 0.8774], ["O", 0.2349, 0.5386, 0.9019], ["O", 0.1726, 0.0272, 0.7797], ["Zr", 0.3398, 0.0302, 0.7628], ["Ta", 0.0097, 0.8204, 0.9348], ["Ta", 0.442, 0.4712, 0.8233], ["O", 0.538, 0.0405, 0.7831], ["O", 0.0397, 0.1888, 0.7701], ["O", 0.1006, 0.9212, 0.8991], ["O", 0.0095, 0.5013, 0.9626], ["O", 0.7245, 0.1332, 0.9094], ["O", 0.5952, 0.6702, 0.8145], ["O", 0.8388, 0.5025, 0.7006], ["O", 0.669, 0.3466, 0.6577], ["O", 0.9658, 0.654, 0.9149], ["O", 0.5005, 0.0057, 0.9634], ["Ta", 0.8011, 0.2962, 0.6856], ["O", 0.9899, 0.5006, 0.6571], ["O", 0.1789, 0.7089, 0.8665], ["O", 0.844, 0.8529, 0.916], ["Zr", 0.7782, 0.6291, 0.8163], ["O", 0.0513, 0.319, 0.8542], ["Ta", 0.9697, 0.9578, 0.8731], ["Zr", 0.3346, 0.5424, 0.6871], ["O", 0.3164, 0.1667, 0.6577], ["O", 0.2946, 0.1477, 0.7255], ["O", 0.837, 0.1542, 0.9643], ["O", 0.2417, 0.8199, 0.7816], ["O", 0.734, 0.2238, 0.8306], ["O", 0.1532, 0.7922, 0.6568], ["O", 0.4916, 0.7372, 0.7024], ["O", 0.4912, 0.9851, 0.6562], ["O", 0.4227, 0.9096, 0.9026], ["Zr", 0.3801, 0.7332, 0.8752], ["O", 0.7206, 0.8628, 0.6574], ["O", 0.834, 0.6969, 0.9628], ["O", 0.5158, 0.5215, 0.9633], ["O", 0.8429, 0.2878, 0.7643], ["O", 0.8256, 0.6733, 0.6559], ["O", 0.8833, 0.4329, 0.8796], ["Zr", 0.9783, 0.9988, 0.7902], ["O", 0.3068, 0.2971, 0.8479], ["O", 0.49, 0.8498, 0.8405], ["O", 0.9578, 0.3323, 0.7089], ["Ta", 0.0292, 0.3318, 0.7497], ["O", 0.3052, 0.6373, 0.9627], ["Zr", 0.8475, 0.2398, 0.8666], ["Ta", 0.4845, 0.3499, 0.9336], ["O", 0.1535, 0.84, 0.9631], ["O", 0.0099, 0.307, 0.916], ["Ta", 0.8762, 0.8713, 0.6849], ["Ta", 0.1477, 0.4756, 0.9402], ["O", 0.4899, 0.206, 0.9085], ["O", 0.0235, 0.0078, 0.6544], ["O", 0.5981, 0.4373, 0.8288], ["Ta", 0.9818, 0.6288, 0.8698], ["O", 0.5396, 0.7242, 0.9049], ["O", 0.2016, 0.6255, 0.7059], ["O", 0.8295, 0.1893, 0.6551], ["O", 0.432, 0.7348, 0.7654], ["Ta", 0.25, 0.7033, 0.753], ["Zr", 0.4091, 0.3501, 0.7449], ["Zr", 0.9063, 0.0994, 0.9278], ["O", 0.3696, 0.4246, 0.7843], ["Ta", 0.539, 0.0722, 0.9233], ["O", 0.9997, 0.0051, 0.9609], ["Zr", 0.6413, 0.511, 0.6859], ["O", 0.6221, 0.4608, 0.7316], ["O", 0.9322, 0.586, 0.8288], ["O", 0.7743, 0.9684, 0.7956], ["O", 0.0099, 0.8112, 0.7], ["O", 0.037, 0.6563, 0.7377], ["O", 0.6604, 0.8268, 0.9634], ["O", 0.4216, 0.406, 0.6984]]}, "structure_after_r2scan": {"lattice_angstrom": [[9.228, 5.328, 0.0], [-9.228, 5.328, 0.0], [0.0, 0.0, 44.27]], "sites_fractional": [["Si", 0.002, 0.5014, 0.6192], ["Si", 0.1661, 0.8276, 0.6201], ["Si", 0.007, 0.0031, 0.6178], ["Si", 0.1716, 0.3353, 0.6201], ["Si", 0.3349, 0.6667, 0.6174], ["Si", 0.3314, 0.1665, 0.6212], ["Si", 0.5025, 0.5088, 0.6177], ["Si", 0.6767, 0.839, 0.6206], ["Si", 0.4986, 0.9971, 0.6194], ["Si", 0.6661, 0.3345, 0.6194], ["Si", 0.8334, 0.6684, 0.6184], ["Si", 0.8355, 0.1705, 0.6181], ["C", 0.1672, 0.6658, 0.6042], ["C", 0.3321, 0.9992, 0.6065], ["C", 0.17, 0.1698, 0.6047], ["C", 0.3336, 0.5, 0.6039], ["C", 0.5058, 0.8347, 0.6055], ["C", 0.4998, 0.3354, 0.6064], ["C", 0.6705, 0.6718, 0.604], ["C", 0.8387, 0.0049, 0.6051], ["C", 0.6656, 0.1672, 0.6054], ["C", 0.834, 0.5004, 0.6053], ["C", 0.0024, 0.8332, 0.605], ["C", 0.0039, 0.3359, 0.6056], ["Si", 0.1662, 0.6663, 0.562], ["Si", 0.3325, 0.9996, 0.563], ["Si", 0.1675, 0.1676, 0.5623], ["Si", 0.3329, 0.4993, 0.5618], ["Si", 0.5017, 0.8335, 0.5625], ["Si", 0.4996, 0.3332, 0.5628], ["Si", 0.6673, 0.6681, 0.5619], ["Si", 0.834, 0.0006, 0.5623], ["Si", 0.666, 0.1666, 0.5624], ["Si", 0.8333, 0.5, 0.5624], ["Si", 0.0006, 0.833, 0.5623], ["Si", 0.0013, 0.334, 0.5625], ["C", 0.1667, 0.5, 0.5481], ["C", 0.3333, 0.8333, 0.5481], ["C", 0.1667, 1.0, 0.5481], ["C", 0.3333, 0.3333, 0.5481], ["C", 0.5, 0.6667, 0.5481], ["C", 0.5, 0.1667, 0.5481], ["C", 0.6667, 0.5, 0.5481], ["C", 0.8333, 0.8333, 0.5481], ["C", 0.6667, 1.0, 0.5481], ["C", 0.8333, 0.3333, 0.5481], ["C", 0.0, 0.6667, 0.5481], ["C", 0.0, 0.1667, 0.5481], ["Si", 0.1667, 0.5, 0.5053], ["Si", 0.3333, 0.8333, 0.5053], ["Si", 0.1667, 1.0, 0.5053], ["Si", 0.3333, 0.3333, 0.5053], ["Si", 0.5, 0.6667, 0.5053], ["Si", 0.5, 0.1667, 0.5053], ["Si", 0.6667, 0.5, 0.5053], ["Si", 0.8333, 0.8333, 0.5053], ["Si", 0.6667, 1.0, 0.5053], ["Si", 0.8333, 0.3333, 0.5053], ["Si", 0.0, 0.6667, 0.5053], ["Si", 0.0, 0.1667, 0.5053], ["C", 0.1667, 0.6667, 0.491], ["C", 0.3333, 0.0, 0.491], ["C", 0.1667, 0.1667, 0.491], ["C", 0.3333, 0.5, 0.491], ["C", 0.5, 0.8333, 0.491], ["C", 0.5, 0.3333, 0.491], ["C", 0.6667, 0.6667, 0.491], ["C", 0.8333, 0.0, 0.491], ["C", 0.6667, 0.1667, 0.491], ["C", 0.8333, 0.5, 0.491], ["C", 0.0, 0.8333, 0.491], ["C", 0.0, 0.3333, 0.491], ["Si", 0.1667, 0.6667, 0.4484], ["Si", 0.3333, 0.0, 0.4484], ["Si", 0.1667, 0.1667, 0.4484], ["Si", 0.3333, 0.5, 0.4484], ["Si", 0.5, 0.8333, 0.4484], ["Si", 0.5, 0.3333, 0.4484], ["Si", 0.6667, 0.6667, 0.4484], ["Si", 0.8333, 0.0, 0.4484], ["Si", 0.6667, 0.1667, 0.4484], ["Si", 0.8333, 0.5, 0.4484], ["Si", 0.0, 0.8333, 0.4484], ["Si", 0.0, 0.3333, 0.4484], ["C", 1.0, 0.5, 0.4343], ["C", 0.1667, 0.8333, 0.4343], ["C", 0.0, 0.0, 0.4343], ["C", 0.1667, 0.3333, 0.4343], ["C", 0.3333, 0.6667, 0.4343], ["C", 0.3333, 0.1667, 0.4343], ["C", 0.5, 0.5, 0.4343], ["C", 0.6667, 0.8333, 0.4343], ["C", 0.5, 1.0, 0.4343], ["C", 0.6667, 0.3333, 0.4343], ["C", 0.8333, 0.6667, 0.4343], ["C", 0.8333, 0.1667, 0.4343], ["Si", 1.0, 0.5, 0.3915], ["Si", 0.1667, 0.8333, 0.3915], ["Si", 0.0, 0.0, 0.3915], ["Si", 0.1667, 0.3333, 0.3915], ["Si", 0.3333, 0.6667, 0.3915], ["Si", 0.3333, 0.1667, 0.3915], ["Si", 0.5, 0.5, 0.3915], ["Si", 0.6667, 0.8333, 0.3915], ["Si", 0.5, 1.0, 0.3915], ["Si", 0.6667, 0.3333, 0.3915], ["Si", 0.8333, 0.6667, 0.3915], ["Si", 0.8333, 0.1667, 0.3915], ["C", 0.1667, 0.6667, 0.3773], ["C", 0.3333, 0.0, 0.3773], ["C", 0.1667, 0.1667, 0.3773], ["C", 0.3333, 0.5, 0.3773], ["C", 0.5, 0.8333, 0.3773], ["C", 0.5, 0.3333, 0.3773], ["C", 0.6667, 0.6667, 0.3773], ["C", 0.8333, 0.0, 0.3773], ["C", 0.6667, 0.1667, 0.3773], ["C", 0.8333, 0.5, 0.3773], ["C", 0.0, 0.8333, 0.3773], ["C", 0.0, 0.3333, 0.3773], ["H", 0.1667, 0.6667, 0.3531], ["H", 0.3333, 0.0, 0.3531], ["H", 0.1667, 0.1667, 0.3531], ["H", 0.3333, 0.5, 0.3531], ["H", 0.5, 0.8333, 0.3531], ["H", 0.5, 0.3333, 0.3531], ["H", 0.6667, 0.6667, 0.3531], ["H", 0.8333, 0.0, 0.3531], ["H", 0.6667, 0.1667, 0.3531], ["H", 0.8333, 0.5, 0.3531], ["H", 0.0, 0.8333, 0.3531], ["H", 0.0, 0.3333, 0.3531], ["Si", 0.9975, 0.4952, 0.9991], ["Si", 0.1647, 0.8335, 0.0008], ["Si", 0.9973, 0.9987, 0.9995], ["Si", 0.1665, 0.3304, 0.002], ["Si", 0.3258, 0.6583, 0.9983], ["Si", 0.3336, 0.1704, 0.9998], ["Si", 0.4996, 0.501, 0.0006], ["Si", 0.6652, 0.8321, 0.9998], ["Si", 0.4983, 0.9986, 0.0002], ["Si", 0.6601, 0.331, 0.9982], ["Si", 0.8313, 0.667, 0.0], ["Si", 0.8304, 0.1631, 0.001], ["C", 0.1637, 0.6647, 0.0133], ["C", 0.3326, 0.001, 0.0135], ["C", 0.1644, 0.1632, 0.0143], ["C", 0.3328, 0.4989, 0.0146], ["C", 0.4953, 0.8289, 0.0126], ["C", 0.4989, 0.3347, 0.0147], ["C", 0.6656, 0.6666, 0.0144], ["C", 0.8311, 0.9972, 0.0146], ["C", 0.6645, 0.1666, 0.0137], ["C", 0.8309, 0.4977, 0.0122], ["C", 0.998, 0.8328, 0.0144], ["C", 0.9983, 0.331, 0.0145], ["Si", 0.1661, 0.666, 0.0564], ["Si", 0.3333, 0.0005, 0.0566], ["Si", 0.1661, 0.1657, 0.0569], ["Si", 0.3336, 0.5002, 0.057], ["Si", 0.4987, 0.8319, 0.0562], ["Si", 0.4999, 0.3337, 0.0569], ["Si", 0.6665, 0.6666, 0.0569], ["Si", 0.833, 0.9991, 0.0569], ["Si", 0.6662, 0.167, 0.0565], ["Si", 0.8328, 0.4993, 0.056], ["Si", 0.9993, 0.8334, 0.0569], ["Si", 0.9995, 0.333, 0.057], ["C", 0.1667, 0.5, 0.071], ["C", 0.3333, 0.8333, 0.071], ["C", 0.1667, 1.0, 0.071], ["C", 0.3333, 0.3333, 0.071], ["C", 0.5, 0.6667, 0.071], ["C", 0.5, 0.1667, 0.071], ["C", 0.6667, 0.5, 0.071], ["C", 0.8333, 0.8333, 0.071], ["C", 0.6667, 1.0, 0.071], ["C", 0.8333, 0.3333, 0.071], ["C", 0.0, 0.6667, 0.071], ["C", 0.0, 0.1667, 0.071], ["Si", 0.1667, 0.5, 0.1137], ["Si", 0.3333, 0.8333, 0.1137], ["Si", 0.1667, 1.0, 0.1137], ["Si", 0.3333, 0.3333, 0.1137], ["Si", 0.5, 0.6667, 0.1137], ["Si", 0.5, 0.1667, 0.1137], ["Si", 0.6667, 0.5, 0.1137], ["Si", 0.8333, 0.8333, 0.1137], ["Si", 0.6667, 1.0, 0.1137], ["Si", 0.8333, 0.3333, 0.1137], ["Si", 0.0, 0.6667, 0.1137], ["Si", 0.0, 0.1667, 0.1137], ["C", 0.1667, 0.6667, 0.128], ["C", 0.3333, 0.0, 0.128], ["C", 0.1667, 0.1667, 0.128], ["C", 0.3333, 0.5, 0.128], ["C", 0.5, 0.8333, 0.128], ["C", 0.5, 0.3333, 0.128], ["C", 0.6667, 0.6667, 0.128], ["C", 0.8333, 0.0, 0.128], ["C", 0.6667, 0.1667, 0.128], ["C", 0.8333, 0.5, 0.128], ["C", 0.0, 0.8333, 0.128], ["C", 0.0, 0.3333, 0.128], ["Si", 0.1667, 0.6667, 0.1706], ["Si", 0.3333, 0.0, 0.1706], ["Si", 0.1667, 0.1667, 0.1706], ["Si", 0.3333, 0.5, 0.1706], ["Si", 0.5, 0.8333, 0.1706], ["Si", 0.5, 0.3333, 0.1706], ["Si", 0.6667, 0.6667, 0.1706], ["Si", 0.8333, 0.0, 0.1706], ["Si", 0.6667, 0.1667, 0.1706], ["Si", 0.8333, 0.5, 0.1706], ["Si", 0.0, 0.8333, 0.1706], ["Si", 0.0, 0.3333, 0.1706], ["C", 1.0, 0.5, 0.1847], ["C", 0.1667, 0.8333, 0.1847], ["C", 0.0, 0.0, 0.1847], ["C", 0.1667, 0.3333, 0.1847], ["C", 0.3333, 0.6667, 0.1847], ["C", 0.3333, 0.1667, 0.1847], ["C", 0.5, 0.5, 0.1847], ["C", 0.6667, 0.8333, 0.1847], ["C", 0.5, 1.0, 0.1847], ["C", 0.6667, 0.3333, 0.1847], ["C", 0.8333, 0.6667, 0.1847], ["C", 0.8333, 0.1667, 0.1847], ["Si", 1.0, 0.5, 0.2275], ["Si", 0.1667, 0.8333, 0.2275], ["Si", 0.0, 0.0, 0.2275], ["Si", 0.1667, 0.3333, 0.2275], ["Si", 0.3333, 0.6667, 0.2275], ["Si", 0.3333, 0.1667, 0.2275], ["Si", 0.5, 0.5, 0.2275], ["Si", 0.6667, 0.8333, 0.2275], ["Si", 0.5, 1.0, 0.2275], ["Si", 0.6667, 0.3333, 0.2275], ["Si", 0.8333, 0.6667, 0.2275], ["Si", 0.8333, 0.1667, 0.2275], ["C", 0.1667, 0.6667, 0.2417], ["C", 0.3333, 0.0, 0.2417], ["C", 0.1667, 0.1667, 0.2417], ["C", 0.3333, 0.5, 0.2417], ["C", 0.5, 0.8333, 0.2417], ["C", 0.5, 0.3333, 0.2417], ["C", 0.6667, 0.6667, 0.2417], ["C", 0.8333, 0.0, 0.2417], ["C", 0.6667, 0.1667, 0.2417], ["C", 0.8333, 0.5, 0.2417], ["C", 0.0, 0.8333, 0.2417], ["C", 0.0, 0.3333, 0.2417], ["H", 0.1667, 0.6667, 0.2659], ["H", 0.3333, 0.0, 0.2659], ["H", 0.1667, 0.1667, 0.2659], ["H", 0.3333, 0.5, 0.2659], ["H", 0.5, 0.8333, 0.2659], ["H", 0.5, 0.3333, 0.2659], ["H", 0.6667, 0.6667, 0.2659], ["H", 0.8333, 0.0, 0.2659], ["H", 0.6667, 0.1667, 0.2659], ["H", 0.8333, 0.5, 0.2659], ["H", 0.0, 0.8333, 0.2659], ["H", 0.0, 0.3333, 0.2659], ["O", 0.6604, 0.131, 0.706], ["O", 0.6334, 0.5085, 0.9148], ["Zr", 0.6922, 0.2876, 0.7952], ["O", 0.163, 0.5148, 0.7684], ["Ta", 0.6485, 0.6795, 0.9316], ["O", 0.3452, 0.1946, 0.9632], ["O", 0.969, 0.0321, 0.7084], ["O", 0.336, 0.3332, 0.9094], ["O", 0.5105, 0.5381, 0.6541], ["O", 0.6354, 0.326, 0.9617], ["O", 0.8627, 0.0226, 0.8794], ["O", 0.7924, 0.5118, 0.779], ["O", 0.8859, 0.7818, 0.773], ["O", 0.1859, 0.3394, 0.6577], ["O", 0.3575, 0.9029, 0.7272], ["Zr", 0.5017, 0.9163, 0.6964], ["Ta", 0.0549, 0.6542, 0.689], ["O", 0.1735, 0.3323, 0.965], ["O", 0.1364, 0.1236, 0.8682], ["Zr", 0.8437, 0.6258, 0.7417], ["O", 0.7335, 0.7019, 0.7085], ["Zr", 0.579, 0.8954, 0.8002], ["Zr", 0.1917, 0.1825, 0.6906], ["O", 0.8945, 0.7164, 0.8648], ["O", 0.9587, 0.9077, 0.8279], ["O", 0.4977, 0.2538, 0.7713], ["O", 0.3761, 0.5362, 0.8515], ["O", 0.3287, 0.6589, 0.6535], ["O", 0.2063, 0.3575, 0.7216], ["Ta", 0.2421, 0.3349, 0.8713], ["O", 0.2333, 0.5134, 0.901], ["O", 0.1917, 0.05, 0.7843], ["Zr", 0.346, 0.0377, 0.7647], ["Ta", 0.0076, 0.8036, 0.9357], ["Ta", 0.4833, 0.4825, 0.8209], ["O", 0.5392, 0.0559, 0.7874], ["O", 0.0525, 0.1982, 0.7702], ["O", 0.0987, 0.9322, 0.9038], ["O", 0.0059, 0.4806, 0.9618], ["O", 0.7141, 0.0978, 0.9084], ["O", 0.6394, 0.6792, 0.8189], ["O", 0.8431, 0.4992, 0.6995], ["O", 0.6696, 0.342, 0.6576], ["O", 0.9969, 0.6525, 0.915], ["O", 0.4984, 0.9985, 0.9631], ["Ta", 0.8025, 0.291, 0.6857], ["O", 0.9939, 0.4976, 0.6569], ["O", 0.1848, 0.69, 0.8641], ["O", 0.8376, 0.8287, 0.9159], ["Zr", 0.8227, 0.6558, 0.8155], ["O", 0.0687, 0.3162, 0.8538], ["Ta", 0.9773, 0.9385, 0.871], ["Zr", 0.3357, 0.5374, 0.6869], ["O", 0.3153, 0.1637, 0.6578], ["O", 0.2923, 0.1445, 0.7266], ["O", 0.8275, 0.149, 0.9645], ["O", 0.2352, 0.8212, 0.7806], ["O", 0.7463, 0.2142, 0.8325], ["O", 0.1538, 0.7939, 0.6569], ["O", 0.4887, 0.7289, 0.7046], ["O", 0.4914, 0.9846, 0.6561], ["O", 0.4057, 0.8827, 0.9028], ["Zr", 0.3822, 0.7148, 0.874], ["O", 0.7154, 0.8596, 0.6576], ["O", 0.8309, 0.6825, 0.9627], ["O", 0.5107, 0.5113, 0.9628], ["O", 0.8523, 0.2979, 0.7684], ["O", 0.8246, 0.6712, 0.6555], ["O", 0.8919, 0.407, 0.8846], ["Zr", 0.9794, 0.9932, 0.7861], ["O", 0.3593, 0.3061, 0.8432], ["O", 0.5033, 0.8432, 0.842], ["O", 0.9541, 0.3257, 0.7106], ["Ta", 0.032, 0.3372, 0.7513], ["O", 0.2971, 0.6213, 0.9617], ["Zr", 0.8635, 0.2239, 0.8675], ["Ta", 0.4831, 0.3316, 0.9338], ["O", 0.1549, 0.837, 0.9638], ["O", 0.0174, 0.2576, 0.9168], ["Ta", 0.8727, 0.8661, 0.6849], ["Ta", 0.1438, 0.4533, 0.9389], ["O", 0.4934, 0.19, 0.9089], ["O", 0.0209, 0.0032, 0.6549], ["O", 0.6364, 0.438, 0.8241], ["Ta", 0.9875, 0.5975, 0.8698], ["O", 0.5364, 0.7101, 0.9058], ["O", 0.2085, 0.6268, 0.7053], ["O", 0.8325, 0.1863, 0.6552], ["O", 0.4433, 0.7541, 0.7682], ["Ta", 0.2599, 0.7107, 0.7529], ["Zr", 0.4157, 0.3521, 0.7444], ["Zr", 0.8782, 0.0612, 0.9313], ["O", 0.4063, 0.4537, 0.7824], ["Ta", 0.53, 0.0457, 0.9222], ["O", 0.9907, 0.994, 0.962], ["Zr", 0.6408, 0.5037, 0.6848], ["O", 0.6272, 0.4545, 0.7299], ["O", 0.9333, 0.5541, 0.8293], ["O", 0.7834, 0.9796, 0.7918], ["O", 0.0013, 0.7992, 0.7009], ["O", 0.0457, 0.6528, 0.7364], ["O", 0.6684, 0.8271, 0.9625], ["O", 0.4207, 0.3967, 0.6978]]}, "definitions": "The barrier for holes is the channel's valence edge less the insulator's, and that for electrons is the insulator's conduction edge less the channel's. By our own rule, the glass's valence edge passes over one filled level for every 20 anions, which in oxides usually puts it 0.2 to 0.7 eV under the highest, and with nitrogen can put it further. Its conduction edge passes over up to as many empty levels that are spread over fewer than ten atoms.", "run_times": ["r²SCAN and HSE06 on the channel's crystal (8 atoms): 8 s on 16 vCPUs (Intel Xeon).", "melt, quench and vibrations of the glass with PET-MAD, 6 runs (104 atoms): 978 to 2,252 s each on 4 vCPUs (AMD EPYC, Intel Xeon).", "r²SCAN relaxation of the glass in the DFT code, 6 runs (104 atoms): 138 to 628 s each on 16 vCPUs (AMD EPYC, Intel Xeon).", "levels of the glass in the DFT code, once with HSE06 and twice with dielectric-dependent PBE0, 6 runs (104 atoms): 210 to 450 s each on 16 vCPUs (AMD EPYC).", "melt and quench of the insulator on the channel with PET-MAD, 10 runs (271 atoms): 586 to 1,545 s each on 16 vCPUs (AMD EPYC, Intel Xeon).", "r²SCAN relaxation of the stack in the DFT code, 10 runs (367 atoms): 159 to 639 s each on 16 vCPUs (AMD EPYC, Intel Xeon)."]}